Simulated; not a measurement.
{"formula": "Sr4Ti5Si4O22", "space_group": "C2/m", "property": "surface energy and band edges", "of": {"face": "(2 0 -1)", "terminations": ["half a plane of O, with Sr at 0.12 Å and O at 0.51 Å beneath it as cut", "half a plane of O, with TiO2 at 0.62 Å beneath it as cut"]}, "method": {"name": "r²SCAN on a slab, with HSE06 for the band edges that are marked so", "program": "dft", "known_error": "In our tests on ten faces, ionisation energies were on average 0.4 eV off in HSE06 and 0.8 in r²SCAN, and up to 1.1 and 1.7 too low (MgO), and seven faces' affinities 0.3 and 0.4 eV off on average, and up to 0.9 and 1.2; the surface energy is untested."}, "notes": ["The band edges are the crystal's own, and leave out the face's states in the gap, which either side may hold.", "The cut leaves half of one plane on each side, and a face that ends in a whole plane can have very different values.", "The cut breaks 12.9 Sr–O (2.61 to 2.71 Å), 6.4 Ti–O (1.84 to 2.52 Å) and 1.6 Si–O (1.66 Å) bonds per nm², for the two new faces together.", "The slab's two sides differ, so its energy and stress are their means, and any pair of numbers is in the order of the terminations.", "The slab is bare and stoichiometric. A learned potential (PET-OMat) chose its cut and starting positions, from which r²SCAN relaxed it, with its middle held. A reconstruction may have been missed.", "The remaining notes are on the crystal's structure and ground state.", "The gap in r²SCAN is typically 20 to 30% too narrow, by our tests."], "caution": "Some of these results are doubtful; see the notes after them.", "values": {"mean_surface_energy_J_per_m2": 1.18, "ionisation_energy_eV": [5.51, 7.76], "electron_affinity_eV": [3.09, 5.35], "ionisation_energy_hse06_eV": [6.32, 8.54], "electron_affinity_hse06_eV": [2.73, 4.95], "filled_surface_states_above_valence_top_eV": 0.34, "mean_tensile_surface_stress_averaged_over_directions_N_per_m": -0.6, "outer_atoms_move_out_from_slab_middle_A": [{"O": -0.34}, {"O": 0.07}]}, "structure": {"cell": {"a": 13.962, "b": 5.631, "c": 11.887, "beta": 114.35}, "sites": [["Sr", "4i", 0.265, 0, 0.233], ["Sr", "4i", 0.4538, 0, 0.7604], ["Ti", "2a", 0, 0, 0], ["Ti", "4h", 0, 0.2574, 0.5], ["Ti", "4i", 0.2265, 0, 0.4995], ["Si", "4i", 0.0943, 0, 0.7701], ["Si", "4i", 0.3427, 0, 0.9534], ["O", "4i", 0.0302, 0, 0.8563], ["O", "4i", 0.0951, 0, 0.5004], ["O", "4i", 0.2215, 0, 0.8449], ["O", "4i", 0.3534, 0, 0.0905], ["O", "4i", 0.4075, 0, 0.5006], ["O", "8j", 0.0635, 0.2348, 0.6819], ["O", "8j", 0.1055, 0.2604, 0.0814], ["O", "8j", 0.2083, 0.2499, 0.3819]], "relaxed_in": "r²SCAN", "starting_structure": "a measured one from the Crystallography Open Database", "slab": {"atoms": 105, "thickness_A": 20.6, "surface_cell": {"a": 5.63, "b": 11.38, "gamma": 75.7}}}, "ground_state": {"method": "r²SCAN", "program": "dft", "energy_above_hull_meV_per_atom": 0, "magnetic_order": "none"}, "notes_on_the_results": {"notes": ["Relaxing forms new Si–O bonds of 1.74 Å in place of severed ones.", "It moves Si atoms by up to 1.3 Å, so the values are of a face that has rearranged, and may no longer end as it was cut.", "Another cut of this face gives 1.4 J/m²."]}, "run_times": {"this_property": ["The learned potential PET-OMat, first guess at the structure, which DFT may not use (35 atoms): 21 s on 4 vCPUs (AMD EPYC).", "The learned potential PET-OMat, screening and relaxations of candidate slabs, 6 runs: from 9 s (at most 128 atoms) to 18 min (at most 128 atoms, 12 faces) on 16 vCPUs, summing to 41 min.", "r²SCAN single point, 13 runs (cell with vacuum): from 18 s (35 atoms, 16 k-points) to 89 s (210 atoms, 4 k-points) on 16 vCPUs (AMD EPYC), summing to 8.6 min.", "r²SCAN single point (35 atoms, 9 k-points, cell with vacuum): 59 s on 4 vCPUs (AMD EPYC).", "r²SCAN single point, 3 runs (35 atoms): from 41 s (32 k-points) to 52 s (36 k-points) on 4 vCPUs (Intel Xeon), summing to 2.3 min.", "r²SCAN relaxation in a fixed cell, 8 runs (cell with vacuum): from 21 s (35 atoms, 9 k-points, 6 steps) to 2.7 min (210 atoms, 4 k-points, 9 steps) on 16 vCPUs (AMD EPYC), summing to 9.7 min.", "r²SCAN single point with band energies, 4 runs (cell with vacuum): from 72 s (70 atoms, 16 k-points, bands at 26 k-points) to 4.6 min (210 atoms, 4 k-points, bands at 14 k-points) on 16 vCPUs (AMD EPYC), summing to 9.6 min.", "r²SCAN single point with band energies, 2 runs (35 atoms, bands at 1 k-point): 15 s (25 k-points) and 17 s (24 k-points) on 4 vCPUs (AMD EPYC).", "HSE06 single point with band energies (35 atoms, 24 k-points, bands at 2 k-points): 58 s on 16 vCPUs (AMD EPYC).", "HSE06 single point, 4 runs (cell with vacuum): from 46 s (35 atoms, 9 k-points) to 3.6 min (70 atoms, 6 k-points) on 16 vCPUs, summing to 10 min.", "Together these used 22 vCPU-hours.", "These runs were for 4 cuts of its faces together."]}}